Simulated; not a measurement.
{"material": "amorphous Zr₀.₉Hf₀.₁O₂ on GaN", "family": "amorphous insulators on GaN and silicon carbide", "design": {"channel": "GaN", "host": "Zr", "guest": "Hf", "share": 0.1, "nitrogen": 0}, "what": "one periodic stack of amorphous Zr₀.₉Hf₀.₁O₂ and GaN(0001), with two interfaces", "formula": "Ga120Hf4Zr31H18N120O79", "method": "Quenched from the melt with the learned potential PET-MAD, and partly relaxed in r²SCAN with the channel's inner planes held. The barriers use this stack's line-up, HSE06 edges for the channel, and dielectric-dependent PBE0 edges for the vibrating glass. The channel is two mirrored halves, whose backs are capped with hydrogen and face each other across a gap.", "check_against_measurements": {"summary": "Barriers for holes were compared with 18 photoemission values from three groups, mostly of simple oxides on GaN. A change of insulator within one group's values was 0.63 eV off, against 1.03 eV for predicting no change, but among the metal oxides alone it was hardly better than predicting no change. Barriers for electrons failed the same check (1.6 eV off, no better than no change), and oxynitrides, the interface's own dipole and the other properties are unchecked.", "properties": {"barrier for holes": {"bar": "missed, with an error in a change of 0.63 eV, where 0.5 was allowed and predicting no change gives 1.03", "least_change_taken_as_resolved": "0.65 eV"}}, "failed": {"barrier for electrons": "an error in a change of 1.63 eV, against a bar of 0.50 and 1.60 for predicting no change"}}, "caveats": ["The hybrid's gaps of these glasses can miss those of real films by about 2 eV either way. Silica's is 9.9 eV against a measured 8.9 (Afanas'ev and Stesmans, 2000), and MgO's barriers on GaN are 2.3 eV for holes and 0.1 for electrons, against a measured 1.2 and 2.8 (Supardan and colleagues, 2019)."], "caution": "Some of these results are doubtful; see the notes after them.", "against_photoemission": "This very pair wasn't compared. In the check's ZrO₂ on GaN, the insulator's conduction edge over the channel's valence edge is 0.32 eV below one group's measured value, and the barrier for holes is 0.75 eV above one group's measured value. This design may miss by another amount.", "quench_ps": 13.8, "barriers_ev": {"electrons": 1.349, "holes": 1.071}, "r2scan_gap_at_one_k_point_ev": 2.419, "largest_force_left_ev_angstrom": 0.079, "structure_from_learned_potential": {"lattice_angstrom": [[9.567, 5.524, 0.0], [-9.567, 5.524, 0.0], [0.0, 0.0, 44.575]], "sites_fractional": [["Ga", 0.9978, 0.4981, 0.6269], ["Ga", 0.1652, 0.8352, 0.627], ["Ga", 0.9954, 0.9936, 0.6294], ["Ga", 0.1612, 0.3351, 0.6289], ["Ga", 0.3316, 0.6686, 0.6305], ["Ga", 0.3336, 0.166, 0.6282], ["Ga", 0.498, 0.5019, 0.6318], ["Ga", 0.6629, 0.8313, 0.6298], ["Ga", 0.497, 0.0028, 0.6288], ["Ga", 0.6664, 0.3356, 0.6275], ["Ga", 0.8368, 0.6649, 0.6296], ["Ga", 0.8303, 0.1639, 0.6293], ["N", 0.1659, 0.6667, 0.6148], ["N", 0.3319, 0.0018, 0.6133], ["N", 0.163, 0.1656, 0.6165], ["N", 0.332, 0.5019, 0.6158], ["N", 0.4978, 0.8343, 0.6157], ["N", 0.4987, 0.3372, 0.6151], ["N", 0.6668, 0.6646, 0.6168], ["N", 0.8304, 0.9961, 0.6148], ["N", 0.6654, 0.1671, 0.6149], ["N", 0.8326, 0.4994, 0.6136], ["N", 0.9973, 0.8316, 0.6138], ["N", 0.9956, 0.3296, 0.614], ["Ga", 0.1672, 0.6668, 0.571], ["Ga", 0.3335, 0.0005, 0.5704], ["Ga", 0.1659, 0.1662, 0.5717], ["Ga", 0.3338, 0.5006, 0.5717], ["Ga", 0.4997, 0.8334, 0.5716], ["Ga", 0.4999, 0.3346, 0.5713], ["Ga", 0.6667, 0.6661, 0.5721], ["Ga", 0.8329, 0.9992, 0.5714], ["Ga", 0.6667, 0.1665, 0.5712], ["Ga", 0.8333, 0.5003, 0.5705], ["Ga", 0.9993, 0.8331, 0.5707], ["Ga", 0.9993, 0.3322, 0.5707], ["N", 0.0, 0.5, 0.5568], ["N", 0.1667, 0.8333, 0.5568], ["N", 0.0, 0.0, 0.5568], ["N", 0.1667, 0.3333, 0.5568], ["N", 0.3333, 0.6667, 0.5568], ["N", 0.3333, 0.1667, 0.5568], ["N", 0.5, 0.5, 0.5568], ["N", 0.6667, 0.8333, 0.5568], ["N", 0.5, 0.0, 0.5568], ["N", 0.6667, 0.3333, 0.5568], ["N", 0.8333, 0.6667, 0.5568], ["N", 0.8333, 0.1667, 0.5568], ["Ga", 0.0, 0.5, 0.5129], ["Ga", 0.1667, 0.8333, 0.5129], ["Ga", 0.0, 0.0, 0.5129], ["Ga", 0.1667, 0.3333, 0.5129], ["Ga", 0.3333, 0.6667, 0.5129], ["Ga", 0.3333, 0.1667, 0.5129], ["Ga", 0.5, 0.5, 0.5129], ["Ga", 0.6667, 0.8333, 0.5129], ["Ga", 0.5, 0.0, 0.5129], ["Ga", 0.6667, 0.3333, 0.5129], ["Ga", 0.8333, 0.6667, 0.5129], ["Ga", 0.8333, 0.1667, 0.5129], ["N", 0.1667, 0.6667, 0.4986], ["N", 0.3333, 1.0, 0.4986], ["N", 0.1667, 0.1667, 0.4986], ["N", 0.3333, 0.5, 0.4986], ["N", 0.5, 0.8333, 0.4986], ["N", 0.5, 0.3333, 0.4986], ["N", 0.6667, 0.6667, 0.4986], ["N", 0.8333, 1.0, 0.4986], ["N", 0.6667, 0.1667, 0.4986], ["N", 0.8333, 0.5, 0.4986], ["N", 0.0, 0.8333, 0.4986], ["N", 1.0, 0.3333, 0.4986], ["Ga", 0.1667, 0.6667, 0.4547], ["Ga", 0.3333, 1.0, 0.4547], ["Ga", 0.1667, 0.1667, 0.4547], ["Ga", 0.3333, 0.5, 0.4547], ["Ga", 0.5, 0.8333, 0.4547], ["Ga", 0.5, 0.3333, 0.4547], ["Ga", 0.6667, 0.6667, 0.4547], ["Ga", 0.8333, 1.0, 0.4547], ["Ga", 0.6667, 0.1667, 0.4547], ["Ga", 0.8333, 0.5, 0.4547], ["Ga", 0.0, 0.8333, 0.4547], ["Ga", 1.0, 0.3333, 0.4547], ["N", 0.0, 0.5, 0.4403], ["N", 0.1667, 0.8333, 0.4403], ["N", 0.0, 0.0, 0.4403], ["N", 0.1667, 0.3333, 0.4403], ["N", 0.3333, 0.6667, 0.4403], ["N", 0.3333, 0.1667, 0.4403], ["N", 0.5, 0.5, 0.4403], ["N", 0.6667, 0.8333, 0.4403], ["N", 0.5, 0.0, 0.4403], ["N", 0.6667, 0.3333, 0.4403], ["N", 0.8333, 0.6667, 0.4403], ["N", 0.8333, 0.1667, 0.4403], ["Ga", 0.0, 0.5, 0.3964], ["Ga", 0.1667, 0.8333, 0.3964], ["Ga", 0.0, 0.0, 0.3964], ["Ga", 0.1667, 0.3333, 0.3964], ["Ga", 0.3333, 0.6667, 0.3964], ["Ga", 0.3333, 0.1667, 0.3964], ["Ga", 0.5, 0.5, 0.3964], ["Ga", 0.6667, 0.8333, 0.3964], ["Ga", 0.5, 0.0, 0.3964], ["Ga", 0.6667, 0.3333, 0.3964], ["Ga", 0.8333, 0.6667, 0.3964], ["Ga", 0.8333, 0.1667, 0.3964], ["N", 0.1667, 0.6667, 0.382], ["N", 0.3333, 1.0, 0.382], ["N", 0.1667, 0.1667, 0.382], ["N", 0.3333, 0.5, 0.382], ["N", 0.5, 0.8333, 0.382], ["N", 0.5, 0.3333, 0.382], ["N", 0.6667, 0.6667, 0.382], ["N", 0.8333, 1.0, 0.382], ["N", 0.6667, 0.1667, 0.382], ["N", 0.8333, 0.5, 0.382], ["N", 0.0, 0.8333, 0.382], ["N", 1.0, 0.3333, 0.382], ["H", 0.3333, 1.0, 0.3591], ["H", 0.1667, 0.1667, 0.3591], ["H", 0.3333, 0.5, 0.3591], ["H", 0.5, 0.8333, 0.3591], ["H", 0.6667, 0.6667, 0.3591], ["H", 0.6667, 0.1667, 0.3591], ["H", 0.8333, 0.5, 0.3591], ["H", 0.0, 0.8333, 0.3591], ["H", 1.0, 0.3333, 0.3591], ["Ga", 0.007, 0.502, 0.9996], ["Ga", 0.1685, 0.8333, 0.9994], ["Ga", 0.0053, 0.0013, 0.0], ["Ga", 0.1696, 0.335, 0.9986], ["Ga", 0.3394, 0.6692, 0.0017], ["Ga", 0.3353, 0.1689, 0.9984], ["Ga", 0.5107, 0.5053, 0.9974], ["Ga", 0.6739, 0.8384, 0.0017], ["Ga", 0.5033, 0.0014, 0.0017], ["Ga", 0.6699, 0.3337, 0.0019], ["Ga", 0.8393, 0.6687, 0.0014], ["Ga", 0.8416, 0.1705, 0.0023], ["N", 0.1727, 0.6711, 0.0146], ["N", 0.3351, 0.0021, 0.0139], ["N", 0.1706, 0.17, 0.0135], ["N", 0.3401, 0.4992, 0.0131], ["N", 0.5044, 0.8365, 0.0153], ["N", 0.5013, 0.3355, 0.0133], ["N", 0.6718, 0.6684, 0.0147], ["N", 0.8413, 0.0032, 0.0152], ["N", 0.6704, 0.1672, 0.0153], ["N", 0.8392, 0.5008, 0.0146], ["N", 0.0046, 0.8354, 0.0148], ["N", 0.0079, 0.3374, 0.0151], ["Ga", 0.1672, 0.6675, 0.0582], ["Ga", 0.3331, 0.0003, 0.0579], ["Ga", 0.1673, 0.1675, 0.0576], ["Ga", 0.3343, 0.499, 0.0575], ["Ga", 0.5005, 0.8338, 0.0588], ["Ga", 0.4994, 0.3338, 0.0576], ["Ga", 0.6667, 0.6661, 0.0583], ["Ga", 0.8347, 0.0003, 0.0586], ["Ga", 0.6671, 0.1666, 0.0588], ["Ga", 0.8347, 0.5003, 0.0583], ["Ga", 0.0009, 0.8339, 0.0584], ["Ga", 0.0018, 0.3345, 0.0584], ["N", 0.0, 0.5, 0.0726], ["N", 0.1667, 0.8333, 0.0726], ["N", 0.0, 0.0, 0.0726], ["N", 0.1667, 0.3333, 0.0726], ["N", 0.3333, 0.6667, 0.0726], ["N", 0.3333, 0.1667, 0.0726], ["N", 0.5, 0.5, 0.0726], ["N", 0.6667, 0.8333, 0.0726], ["N", 0.5, 0.0, 0.0726], ["N", 0.6667, 0.3333, 0.0726], ["N", 0.8333, 0.6667, 0.0726], ["N", 0.8333, 0.1667, 0.0726], ["Ga", 0.0, 0.5, 0.1165], ["Ga", 0.1667, 0.8333, 0.1165], ["Ga", 0.0, 0.0, 0.1165], ["Ga", 0.1667, 0.3333, 0.1165], ["Ga", 0.3333, 0.6667, 0.1165], ["Ga", 0.3333, 0.1667, 0.1165], ["Ga", 0.5, 0.5, 0.1165], ["Ga", 0.6667, 0.8333, 0.1165], ["Ga", 0.5, 0.0, 0.1165], ["Ga", 0.6667, 0.3333, 0.1165], ["Ga", 0.8333, 0.6667, 0.1165], ["Ga", 0.8333, 0.1667, 0.1165], ["N", 0.1667, 0.6667, 0.1309], ["N", 0.3333, 1.0, 0.1309], ["N", 0.1667, 0.1667, 0.1309], ["N", 0.3333, 0.5, 0.1309], ["N", 0.5, 0.8333, 0.1309], ["N", 0.5, 0.3333, 0.1309], ["N", 0.6667, 0.6667, 0.1309], ["N", 0.8333, 1.0, 0.1309], ["N", 0.6667, 0.1667, 0.1309], ["N", 0.8333, 0.5, 0.1309], ["N", 0.0, 0.8333, 0.1309], ["N", 1.0, 0.3333, 0.1309], ["Ga", 0.1667, 0.6667, 0.1748], ["Ga", 0.3333, 1.0, 0.1748], ["Ga", 0.1667, 0.1667, 0.1748], ["Ga", 0.3333, 0.5, 0.1748], ["Ga", 0.5, 0.8333, 0.1748], ["Ga", 0.5, 0.3333, 0.1748], ["Ga", 0.6667, 0.6667, 0.1748], ["Ga", 0.8333, 1.0, 0.1748], ["Ga", 0.6667, 0.1667, 0.1748], ["Ga", 0.8333, 0.5, 0.1748], ["Ga", 0.0, 0.8333, 0.1748], ["Ga", 1.0, 0.3333, 0.1748], ["N", 0.0, 0.5, 0.1892], ["N", 0.1667, 0.8333, 0.1892], ["N", 0.0, 0.0, 0.1892], ["N", 0.1667, 0.3333, 0.1892], ["N", 0.3333, 0.6667, 0.1892], ["N", 0.3333, 0.1667, 0.1892], ["N", 0.5, 0.5, 0.1892], ["N", 0.6667, 0.8333, 0.1892], ["N", 0.5, 0.0, 0.1892], ["N", 0.6667, 0.3333, 0.1892], ["N", 0.8333, 0.6667, 0.1892], ["N", 0.8333, 0.1667, 0.1892], ["Ga", 0.0, 0.5, 0.2331], ["Ga", 0.1667, 0.8333, 0.2331], ["Ga", 0.0, 0.0, 0.2331], ["Ga", 0.1667, 0.3333, 0.2331], ["Ga", 0.3333, 0.6667, 0.2331], ["Ga", 0.3333, 0.1667, 0.2331], ["Ga", 0.5, 0.5, 0.2331], ["Ga", 0.6667, 0.8333, 0.2331], ["Ga", 0.5, 0.0, 0.2331], ["Ga", 0.6667, 0.3333, 0.2331], ["Ga", 0.8333, 0.6667, 0.2331], ["Ga", 0.8333, 0.1667, 0.2331], ["N", 0.1667, 0.6667, 0.2474], ["N", 0.3333, 1.0, 0.2474], ["N", 0.1667, 0.1667, 0.2474], ["N", 0.3333, 0.5, 0.2474], ["N", 0.5, 0.8333, 0.2474], ["N", 0.5, 0.3333, 0.2474], ["N", 0.6667, 0.6667, 0.2474], ["N", 0.8333, 1.0, 0.2474], ["N", 0.6667, 0.1667, 0.2474], ["N", 0.8333, 0.5, 0.2474], ["N", 0.0, 0.8333, 0.2474], ["N", 1.0, 0.3333, 0.2474], ["H", 0.3333, 1.0, 0.2703], ["H", 0.1667, 0.1667, 0.2703], ["H", 0.3333, 0.5, 0.2703], ["H", 0.5, 0.8333, 0.2703], ["H", 0.6667, 0.6667, 0.2703], ["H", 0.6667, 0.1667, 0.2703], ["H", 0.8333, 0.5, 0.2703], ["H", 0.0, 0.8333, 0.2703], ["H", 1.0, 0.3333, 0.2703], ["O", 0.085, 0.6195, 0.8046], ["O", 0.6341, 0.9252, 0.849], ["O", 0.3844, 0.0193, 0.8333], ["O", 0.4269, 0.7853, 0.7247], ["O", 0.2313, 0.3785, 0.843], ["Zr", 0.3032, 0.3183, 0.6935], ["O", 0.3182, 0.7008, 0.8431], ["O", 0.3108, 0.4903, 0.72], ["O", 0.9578, 0.9689, 0.9052], ["O", 0.836, 0.8395, 0.853], ["O", 0.8958, 0.2372, 0.7924], ["O", 0.693, 0.8318, 0.7261], ["O", 0.4504, 0.3063, 0.7223], ["O", 0.9829, 0.221, 0.8994], ["O", 0.3561, 0.1939, 0.6697], ["O", 0.5927, 0.4409, 0.8931], ["Zr", 0.8196, 0.2711, 0.7531], ["Zr", 0.7229, 0.5751, 0.7643], ["Zr", 0.8156, 0.998, 0.8801], ["O", 0.4355, 0.2582, 0.8488], ["O", 0.9674, 0.9392, 0.7291], ["O", 0.5427, 0.4004, 0.7838], ["O", 0.5034, 0.0193, 0.9594], ["Zr", 0.3824, 0.4, 0.873], ["O", 0.5317, 0.5831, 0.8511], ["Zr", 0.2395, 0.8406, 0.8084], ["O", 0.8534, 0.6646, 0.9044], ["O", 0.6186, 0.142, 0.7783], ["Zr", 0.0831, 0.2167, 0.8156], ["O", 0.1797, 0.9289, 0.9043], ["Zr", 0.0974, 0.162, 0.9257], ["O", 0.471, 0.032, 0.724], ["O", 0.1713, 0.8608, 0.6674], ["O", 0.6641, 0.2722, 0.8247], ["O", 0.1253, 0.0797, 0.8377], ["O", 0.7643, 0.3339, 0.9105], ["O", 0.9708, 0.4128, 0.725], ["Zr", 0.8455, 0.4763, 0.6971], ["O", 0.6704, 0.8425, 0.9614], ["O", 0.29, 0.1999, 0.7858], ["O", 0.35, 0.7644, 0.786], ["Zr", 0.1493, 0.5157, 0.6992], ["O", 0.9911, 0.4742, 0.668], ["Hf", 0.9956, 0.8311, 0.9307], ["Zr", 0.7378, 0.6359, 0.8658], ["O", 0.8122, 0.4488, 0.7754], ["O", 0.013, 0.4107, 0.838], ["O", 0.0022, 0.0421, 0.7858], ["O", 0.2461, 0.2038, 0.8944], ["Zr", 0.7237, 0.1077, 0.8206], ["O", 0.8467, 0.6256, 0.7264], ["O", 0.8271, 0.104, 0.7337], ["Zr", 0.5388, 0.7107, 0.9336], ["Zr", 0.823, 0.9878, 0.694], ["Zr", 0.2087, 0.542, 0.817], ["O", 0.3521, 0.0044, 0.7764], ["O", 0.3587, 0.6582, 0.9606], ["Zr", 0.2563, 0.0462, 0.8649], ["O", 0.1665, 0.3312, 0.9552], ["O", 0.3624, 0.5116, 0.9057], ["O", 0.7995, 0.7677, 0.7817], ["Hf", 0.3408, 0.0115, 0.9356], ["O", 0.4658, 0.1152, 0.8991], ["O", 0.051, 0.5133, 0.9602], ["O", 0.1614, 0.353, 0.6708], ["O", 0.6594, 0.9414, 0.7861], ["O", 0.4739, 0.5073, 0.6739], ["O", 0.6738, 0.347, 0.6691], ["O", 0.8139, 0.465, 0.8623], ["O", 0.3212, 0.1539, 0.9565], ["Zr", 0.0112, 0.8148, 0.6995], ["O", 0.0906, 0.8605, 0.7843], ["Zr", 0.4734, 0.1958, 0.8012], ["O", 0.5519, 0.572, 0.7434], ["O", 0.7004, 0.3076, 0.7226], ["Zr", 0.7073, 0.4962, 0.9343], ["Zr", 0.8823, 0.4833, 0.8181], ["O", 0.8751, 0.6529, 0.6698], ["Zr", 0.3674, 0.3856, 0.7596], ["O", 0.1666, 0.8453, 0.9573], ["Hf", 0.5202, 0.1997, 0.698], ["Zr", 0.4905, 0.7476, 0.8675], ["Zr", 0.1646, 0.0348, 0.7555], ["Zr", 0.488, 0.9283, 0.7616], ["O", 0.9671, 0.9533, 0.671], ["O", 0.6587, 0.7528, 0.8952], ["O", 0.4313, 0.7778, 0.9068], ["Zr", 0.1965, 0.52, 0.9346], ["O", 0.652, 0.8215, 0.6717], ["O", 0.8371, 0.6389, 0.8232], ["O", 0.7495, 0.1862, 0.8645], ["O", 0.6994, 0.0162, 0.9112], ["O", 0.8474, 0.183, 0.9617], ["O", 0.668, 0.3326, 0.9606], ["Hf", 0.3215, 0.8619, 0.6974], ["Zr", 0.9377, 0.3702, 0.882], ["O", 0.223, 0.4114, 0.7856], ["O", 0.4702, 0.0157, 0.6692], ["Zr", 0.6936, 0.1538, 0.9373], ["O", 0.0215, 0.9974, 0.9583], ["O", 0.1987, 0.2207, 0.7329], ["Zr", 0.5123, 0.6729, 0.7065], ["O", 0.8568, 0.6686, 0.9598], ["O", 0.3245, 0.6806, 0.6728], ["O", 0.1253, 0.6814, 0.7088], ["O", 0.1006, 0.5313, 0.8983], ["O", 0.2043, 0.9411, 0.7209], ["Zr", 0.8129, 0.9395, 0.7619], ["O", 0.5605, 0.5351, 0.9549], ["Zr", 0.9683, 0.8705, 0.8187], ["O", 0.8216, 0.1312, 0.6696], ["O", 0.9013, 0.1052, 0.8382], ["O", 0.1164, 0.8499, 0.8435], ["Zr", 0.6184, 0.2733, 0.8716]]}, "structure_after_r2scan": {"lattice_angstrom": [[9.567, 5.524, 0.0], [-9.567, 5.524, 0.0], [0.0, 0.0, 44.575]], "sites_fractional": [["Ga", 0.9964, 0.4972, 0.6269], ["Ga", 0.1636, 0.8351, 0.6272], ["Ga", 0.9933, 0.9927, 0.6297], ["Ga", 0.16, 0.3343, 0.6289], ["Ga", 0.33, 0.6681, 0.6307], ["Ga", 0.3321, 0.1656, 0.6283], ["Ga", 0.4964, 0.5015, 0.632], ["Ga", 0.6613, 0.8307, 0.63], ["Ga", 0.4954, 0.0019, 0.629], ["Ga", 0.6649, 0.3349, 0.6274], ["Ga", 0.8355, 0.6643, 0.6295], ["Ga", 0.8289, 0.1633, 0.6295], ["N", 0.1645, 0.6664, 0.6149], ["N", 0.3305, 0.0014, 0.6134], ["N", 0.1613, 0.1646, 0.6166], ["N", 0.3307, 0.5016, 0.6158], ["N", 0.4962, 0.8337, 0.6158], ["N", 0.4973, 0.3369, 0.6151], ["N", 0.6654, 0.6642, 0.6168], ["N", 0.8289, 0.9956, 0.6149], ["N", 0.6639, 0.1663, 0.615], ["N", 0.8315, 0.4987, 0.6136], ["N", 0.996, 0.8315, 0.6138], ["N", 0.9944, 0.3289, 0.6141], ["Ga", 0.1671, 0.6668, 0.5711], ["Ga", 0.3334, 0.0005, 0.5705], ["Ga", 0.1656, 0.1661, 0.5718], ["Ga", 0.3336, 0.5007, 0.5718], ["Ga", 0.4995, 0.8334, 0.5717], ["Ga", 0.4997, 0.3346, 0.5714], ["Ga", 0.6665, 0.666, 0.5721], ["Ga", 0.8328, 0.9992, 0.5715], ["Ga", 0.6666, 0.1664, 0.5713], ["Ga", 0.8332, 0.5002, 0.5705], ["Ga", 0.9992, 0.8332, 0.5708], ["Ga", 0.9991, 0.3322, 0.5708], ["N", 0.0, 0.5, 0.5568], ["N", 0.1667, 0.8333, 0.5568], ["N", 0.0, 0.0, 0.5568], ["N", 0.1667, 0.3333, 0.5568], ["N", 0.3333, 0.6667, 0.5568], ["N", 0.3333, 0.1667, 0.5568], ["N", 0.5, 0.5, 0.5568], ["N", 0.6667, 0.8333, 0.5568], ["N", 0.5, 0.0, 0.5568], ["N", 0.6667, 0.3333, 0.5568], ["N", 0.8333, 0.6667, 0.5568], ["N", 0.8333, 0.1667, 0.5568], ["Ga", 0.0, 0.5, 0.5129], ["Ga", 0.1667, 0.8333, 0.5129], ["Ga", 0.0, 0.0, 0.5129], ["Ga", 0.1667, 0.3333, 0.5129], ["Ga", 0.3333, 0.6667, 0.5129], ["Ga", 0.3333, 0.1667, 0.5129], ["Ga", 0.5, 0.5, 0.5129], ["Ga", 0.6667, 0.8333, 0.5129], ["Ga", 0.5, 0.0, 0.5129], ["Ga", 0.6667, 0.3333, 0.5129], ["Ga", 0.8333, 0.6667, 0.5129], ["Ga", 0.8333, 0.1667, 0.5129], ["N", 0.1667, 0.6667, 0.4986], ["N", 0.3333, 1.0, 0.4986], ["N", 0.1667, 0.1667, 0.4986], ["N", 0.3333, 0.5, 0.4986], ["N", 0.5, 0.8333, 0.4986], ["N", 0.5, 0.3333, 0.4986], ["N", 0.6667, 0.6667, 0.4986], ["N", 0.8333, 1.0, 0.4986], ["N", 0.6667, 0.1667, 0.4986], ["N", 0.8333, 0.5, 0.4986], ["N", 0.0, 0.8333, 0.4986], ["N", 1.0, 0.3333, 0.4986], ["Ga", 0.1667, 0.6667, 0.4547], ["Ga", 0.3333, 1.0, 0.4547], ["Ga", 0.1667, 0.1667, 0.4547], ["Ga", 0.3333, 0.5, 0.4547], ["Ga", 0.5, 0.8333, 0.4547], ["Ga", 0.5, 0.3333, 0.4547], ["Ga", 0.6667, 0.6667, 0.4547], ["Ga", 0.8333, 1.0, 0.4547], ["Ga", 0.6667, 0.1667, 0.4547], ["Ga", 0.8333, 0.5, 0.4547], ["Ga", 0.0, 0.8333, 0.4547], ["Ga", 1.0, 0.3333, 0.4547], ["N", 0.0, 0.5, 0.4403], ["N", 0.1667, 0.8333, 0.4403], ["N", 0.0, 0.0, 0.4403], ["N", 0.1667, 0.3333, 0.4403], ["N", 0.3333, 0.6667, 0.4403], ["N", 0.3333, 0.1667, 0.4403], ["N", 0.5, 0.5, 0.4403], ["N", 0.6667, 0.8333, 0.4403], ["N", 0.5, 0.0, 0.4403], ["N", 0.6667, 0.3333, 0.4403], ["N", 0.8333, 0.6667, 0.4403], ["N", 0.8333, 0.1667, 0.4403], ["Ga", 0.0, 0.5, 0.3964], ["Ga", 0.1667, 0.8333, 0.3964], ["Ga", 0.0, 0.0, 0.3964], ["Ga", 0.1667, 0.3333, 0.3964], ["Ga", 0.3333, 0.6667, 0.3964], ["Ga", 0.3333, 0.1667, 0.3964], ["Ga", 0.5, 0.5, 0.3964], ["Ga", 0.6667, 0.8333, 0.3964], ["Ga", 0.5, 0.0, 0.3964], ["Ga", 0.6667, 0.3333, 0.3964], ["Ga", 0.8333, 0.6667, 0.3964], ["Ga", 0.8333, 0.1667, 0.3964], ["N", 0.1667, 0.6667, 0.382], ["N", 0.3333, 1.0, 0.382], ["N", 0.1667, 0.1667, 0.382], ["N", 0.3333, 0.5, 0.382], ["N", 0.5, 0.8333, 0.382], ["N", 0.5, 0.3333, 0.382], ["N", 0.6667, 0.6667, 0.382], ["N", 0.8333, 1.0, 0.382], ["N", 0.6667, 0.1667, 0.382], ["N", 0.8333, 0.5, 0.382], ["N", 0.0, 0.8333, 0.382], ["N", 1.0, 0.3333, 0.382], ["H", 0.3333, 1.0, 0.3591], ["H", 0.1667, 0.1667, 0.3591], ["H", 0.3333, 0.5, 0.3591], ["H", 0.5, 0.8333, 0.3591], ["H", 0.6667, 0.6667, 0.3591], ["H", 0.6667, 0.1667, 0.3591], ["H", 0.8333, 0.5, 0.3591], ["H", 0.0, 0.8333, 0.3591], ["H", 1.0, 0.3333, 0.3591], ["Ga", 0.005, 0.5006, 0.0], ["Ga", 0.1671, 0.8326, 0.9995], ["Ga", 0.0037, 0.0002, 0.0001], ["Ga", 0.1678, 0.3333, 0.9989], ["Ga", 0.3376, 0.6681, 0.0014], ["Ga", 0.3339, 0.1681, 0.9986], ["Ga", 0.5093, 0.5043, 0.9974], ["Ga", 0.6716, 0.8364, 0.0013], ["Ga", 0.5015, 0.0006, 0.0015], ["Ga", 0.6687, 0.3329, 0.0021], ["Ga", 0.8378, 0.6676, 0.0014], ["Ga", 0.8395, 0.169, 0.0022], ["N", 0.1714, 0.6701, 0.0146], ["N", 0.3339, 0.0014, 0.014], ["N", 0.1691, 0.1687, 0.0137], ["N", 0.3386, 0.4984, 0.0131], ["N", 0.5027, 0.8355, 0.0151], ["N", 0.5001, 0.3347, 0.0135], ["N", 0.6706, 0.6675, 0.0147], ["N", 0.8391, 0.0014, 0.015], ["N", 0.6688, 0.1661, 0.0153], ["N", 0.8378, 0.5001, 0.0148], ["N", 0.0033, 0.8345, 0.0148], ["N", 0.0061, 0.3357, 0.0153], ["Ga", 0.1672, 0.6675, 0.0581], ["Ga", 0.3329, 0.0002, 0.0579], ["Ga", 0.1671, 0.1673, 0.0577], ["Ga", 0.3342, 0.4989, 0.0575], ["Ga", 0.5003, 0.8337, 0.0586], ["Ga", 0.4992, 0.3338, 0.0577], ["Ga", 0.6667, 0.6661, 0.0582], ["Ga", 0.8344, 0.0001, 0.0585], ["Ga", 0.6668, 0.1664, 0.0588], ["Ga", 0.8345, 0.5003, 0.0584], ["Ga", 0.0007, 0.8337, 0.0583], ["Ga", 0.0015, 0.3342, 0.0584], ["N", 0.0, 0.5, 0.0726], ["N", 0.1667, 0.8333, 0.0726], ["N", 0.0, 0.0, 0.0726], ["N", 0.1667, 0.3333, 0.0726], ["N", 0.3333, 0.6667, 0.0726], ["N", 0.3333, 0.1667, 0.0726], ["N", 0.5, 0.5, 0.0726], ["N", 0.6667, 0.8333, 0.0726], ["N", 0.5, 0.0, 0.0726], ["N", 0.6667, 0.3333, 0.0726], ["N", 0.8333, 0.6667, 0.0726], ["N", 0.8333, 0.1667, 0.0726], ["Ga", 0.0, 0.5, 0.1165], ["Ga", 0.1667, 0.8333, 0.1165], ["Ga", 0.0, 0.0, 0.1165], ["Ga", 0.1667, 0.3333, 0.1165], ["Ga", 0.3333, 0.6667, 0.1165], ["Ga", 0.3333, 0.1667, 0.1165], ["Ga", 0.5, 0.5, 0.1165], ["Ga", 0.6667, 0.8333, 0.1165], ["Ga", 0.5, 0.0, 0.1165], ["Ga", 0.6667, 0.3333, 0.1165], ["Ga", 0.8333, 0.6667, 0.1165], ["Ga", 0.8333, 0.1667, 0.1165], ["N", 0.1667, 0.6667, 0.1309], ["N", 0.3333, 1.0, 0.1309], ["N", 0.1667, 0.1667, 0.1309], ["N", 0.3333, 0.5, 0.1309], ["N", 0.5, 0.8333, 0.1309], ["N", 0.5, 0.3333, 0.1309], ["N", 0.6667, 0.6667, 0.1309], ["N", 0.8333, 1.0, 0.1309], ["N", 0.6667, 0.1667, 0.1309], ["N", 0.8333, 0.5, 0.1309], ["N", 0.0, 0.8333, 0.1309], ["N", 1.0, 0.3333, 0.1309], ["Ga", 0.1667, 0.6667, 0.1748], ["Ga", 0.3333, 1.0, 0.1748], ["Ga", 0.1667, 0.1667, 0.1748], ["Ga", 0.3333, 0.5, 0.1748], ["Ga", 0.5, 0.8333, 0.1748], ["Ga", 0.5, 0.3333, 0.1748], ["Ga", 0.6667, 0.6667, 0.1748], ["Ga", 0.8333, 1.0, 0.1748], ["Ga", 0.6667, 0.1667, 0.1748], ["Ga", 0.8333, 0.5, 0.1748], ["Ga", 0.0, 0.8333, 0.1748], ["Ga", 1.0, 0.3333, 0.1748], ["N", 0.0, 0.5, 0.1892], ["N", 0.1667, 0.8333, 0.1892], ["N", 0.0, 0.0, 0.1892], ["N", 0.1667, 0.3333, 0.1892], ["N", 0.3333, 0.6667, 0.1892], ["N", 0.3333, 0.1667, 0.1892], ["N", 0.5, 0.5, 0.1892], ["N", 0.6667, 0.8333, 0.1892], ["N", 0.5, 0.0, 0.1892], ["N", 0.6667, 0.3333, 0.1892], ["N", 0.8333, 0.6667, 0.1892], ["N", 0.8333, 0.1667, 0.1892], ["Ga", 0.0, 0.5, 0.2331], ["Ga", 0.1667, 0.8333, 0.2331], ["Ga", 0.0, 0.0, 0.2331], ["Ga", 0.1667, 0.3333, 0.2331], ["Ga", 0.3333, 0.6667, 0.2331], ["Ga", 0.3333, 0.1667, 0.2331], ["Ga", 0.5, 0.5, 0.2331], ["Ga", 0.6667, 0.8333, 0.2331], ["Ga", 0.5, 0.0, 0.2331], ["Ga", 0.6667, 0.3333, 0.2331], ["Ga", 0.8333, 0.6667, 0.2331], ["Ga", 0.8333, 0.1667, 0.2331], ["N", 0.1667, 0.6667, 0.2474], ["N", 0.3333, 1.0, 0.2474], ["N", 0.1667, 0.1667, 0.2474], ["N", 0.3333, 0.5, 0.2474], ["N", 0.5, 0.8333, 0.2474], ["N", 0.5, 0.3333, 0.2474], ["N", 0.6667, 0.6667, 0.2474], ["N", 0.8333, 1.0, 0.2474], ["N", 0.6667, 0.1667, 0.2474], ["N", 0.8333, 0.5, 0.2474], ["N", 0.0, 0.8333, 0.2474], ["N", 1.0, 0.3333, 0.2474], ["H", 0.3333, 1.0, 0.2703], ["H", 0.1667, 0.1667, 0.2703], ["H", 0.3333, 0.5, 0.2703], ["H", 0.5, 0.8333, 0.2703], ["H", 0.6667, 0.6667, 0.2703], ["H", 0.6667, 0.1667, 0.2703], ["H", 0.8333, 0.5, 0.2703], ["H", 0.0, 0.8333, 0.2703], ["H", 1.0, 0.3333, 0.2703], ["O", 0.0815, 0.6213, 0.8052], ["O", 0.6329, 0.9284, 0.8485], ["O", 0.3831, 0.0204, 0.8333], ["O", 0.4209, 0.7852, 0.7248], ["O", 0.2248, 0.3784, 0.844], ["Zr", 0.3011, 0.3179, 0.6934], ["O", 0.3157, 0.7039, 0.8422], ["O", 0.3055, 0.488, 0.72], ["O", 0.95, 0.9672, 0.9057], ["O", 0.8328, 0.8415, 0.8533], ["O", 0.8938, 0.243, 0.7924], ["O", 0.6869, 0.8303, 0.7263], ["O", 0.4492, 0.3079, 0.722], ["O", 0.9771, 0.2208, 0.8999], ["O", 0.3538, 0.194, 0.6696], ["O", 0.5865, 0.4395, 0.8934], ["Zr", 0.8163, 0.2708, 0.753], ["Zr", 0.7154, 0.5712, 0.7631], ["Zr", 0.8127, 0.0005, 0.8797], ["O", 0.4298, 0.2586, 0.8488], ["O", 0.9634, 0.9372, 0.7297], ["O", 0.5358, 0.3984, 0.7832], ["O", 0.4995, 0.0187, 0.9593], ["Zr", 0.3767, 0.3982, 0.8738], ["O", 0.525, 0.5827, 0.8516], ["Zr", 0.2385, 0.8414, 0.8084], ["O", 0.8466, 0.6647, 0.9046], ["O", 0.6166, 0.144, 0.7785], ["Zr", 0.0841, 0.215, 0.8156], ["O", 0.1735, 0.9288, 0.9046], ["Zr", 0.0907, 0.1594, 0.9256], ["O", 0.4665, 0.0339, 0.7241], ["O", 0.1685, 0.8613, 0.6675], ["O", 0.6591, 0.2743, 0.8248], ["O", 0.1212, 0.078, 0.8384], ["O", 0.7561, 0.3301, 0.9105], ["O", 0.9675, 0.412, 0.7249], ["Zr", 0.8439, 0.4772, 0.6967], ["O", 0.6621, 0.8353, 0.9611], ["O", 0.2808, 0.1996, 0.7866], ["O", 0.3497, 0.7696, 0.7857], ["Zr", 0.1452, 0.5143, 0.699], ["O", 0.9883, 0.4722, 0.6678], ["Hf", 0.9903, 0.8292, 0.9306], ["Zr", 0.7316, 0.637, 0.8662], ["O", 0.808, 0.4506, 0.7757], ["O", 0.0063, 0.4126, 0.8387], ["O", 0.9954, 0.0382, 0.7862], ["O", 0.2404, 0.2021, 0.8946], ["Zr", 0.7232, 0.1118, 0.8203], ["O", 0.8428, 0.6254, 0.7258], ["O", 0.8202, 0.1007, 0.7342], ["Zr", 0.5302, 0.7057, 0.9329], ["Zr", 0.8183, 0.9871, 0.6944], ["Zr", 0.2011, 0.5392, 0.8178], ["O", 0.3495, 0.0075, 0.7765], ["O", 0.3515, 0.6556, 0.9603], ["Zr", 0.254, 0.0451, 0.8651], ["O", 0.1597, 0.3258, 0.9559], ["O", 0.3559, 0.5041, 0.9076], ["O", 0.7924, 0.7614, 0.7816], ["Hf", 0.3359, 0.0102, 0.9355], ["O", 0.457, 0.1134, 0.8986], ["O", 0.0431, 0.5078, 0.9604], ["O", 0.1594, 0.3514, 0.6708], ["O", 0.6574, 0.9431, 0.7862], ["O", 0.4715, 0.5075, 0.6739], ["O", 0.672, 0.3469, 0.6689], ["O", 0.8075, 0.4634, 0.8626], ["O", 0.3188, 0.1523, 0.9568], ["Zr", 0.0075, 0.814, 0.6995], ["O", 0.0882, 0.861, 0.7848], ["Zr", 0.4687, 0.1971, 0.8013], ["O", 0.5445, 0.5714, 0.7432], ["O", 0.6985, 0.31, 0.7226], ["Zr", 0.7028, 0.4935, 0.9344], ["Zr", 0.8776, 0.4851, 0.8184], ["O", 0.8726, 0.6522, 0.6696], ["Zr", 0.3608, 0.3853, 0.7594], ["O", 0.164, 0.8447, 0.9576], ["Hf", 0.5191, 0.2014, 0.698], ["Zr", 0.4889, 0.7507, 0.8663], ["Zr", 0.159, 0.0329, 0.7559], ["Zr", 0.4865, 0.9315, 0.7614], ["O", 0.9628, 0.9528, 0.6713], ["O", 0.6521, 0.7518, 0.8948], ["O", 0.4251, 0.7735, 0.9057], ["Zr", 0.1883, 0.5137, 0.9349], ["O", 0.6484, 0.8216, 0.6717], ["O", 0.837, 0.6431, 0.8247], ["O", 0.744, 0.1855, 0.8645], ["O", 0.6928, 0.0132, 0.9108], ["O", 0.8423, 0.1774, 0.9616], ["O", 0.6674, 0.332, 0.961], ["Hf", 0.317, 0.8626, 0.6976], ["Zr", 0.9304, 0.3692, 0.882], ["O", 0.2204, 0.4126, 0.7862], ["O", 0.4669, 0.0141, 0.6693], ["Zr", 0.6895, 0.1504, 0.9372], ["O", 0.0177, 0.9954, 0.9585], ["O", 0.1971, 0.2199, 0.7328], ["Zr", 0.5074, 0.6739, 0.7063], ["O", 0.8538, 0.6659, 0.96], ["O", 0.321, 0.679, 0.673], ["O", 0.1184, 0.679, 0.7085], ["O", 0.0938, 0.528, 0.8989], ["O", 0.1986, 0.9374, 0.7215], ["Zr", 0.8069, 0.9342, 0.7624], ["O", 0.5575, 0.5316, 0.9553], ["Zr", 0.9657, 0.8679, 0.8194], ["O", 0.8191, 0.131, 0.6698], ["O", 0.9008, 0.1097, 0.8382], ["O", 0.1159, 0.8497, 0.844], ["Zr", 0.6122, 0.2726, 0.8713]]}, "definitions": "The barrier for holes is the channel's valence edge less the insulator's, and that for electrons is the insulator's conduction edge less the channel's. By our own rule, the glass's valence edge passes over one filled level for every 20 anions, which in oxides usually puts it 0.2 to 0.7 eV under the highest, and with nitrogen can put it further. Its conduction edge passes over up to as many empty levels that are spread over fewer than ten atoms.", "notes_on_the_results": {"known_limit": "Against 12 measured cases on GaN and SiC, ten of this method's conduction edges were within about 0.8 eV, as often high as low. MgO's was about 3 eV too low, and that of an oxide of Al and Ti 1.5 eV too high. So a change in the barrier for electrons between insulators was no better than predicting none. "}, "run_times": ["r²SCAN and HSE06 on the channel's crystal (4 atoms): 11 s on 16 vCPUs (Intel Xeon).", "melt, quench and vibrations of the glass with PET-MAD, 6 runs (99 atoms): 2,124 to 2,845 s each on 4 vCPUs (AMD EPYC).", "r²SCAN relaxation of the glass in the DFT code, 6 runs (99 atoms): 138 to 307 s each on 16 vCPUs (AMD EPYC).", "levels of the glass in the DFT code, once with HSE06 and twice with dielectric-dependent PBE0, 6 runs (99 atoms): 221 to 571 s each on 16 vCPUs (AMD EPYC, Intel Xeon).", "melt and quench of the insulator on the channel with PET-MAD, 10 runs (282 atoms): 1,167 to 2,170 s each on 16 vCPUs (AMD EPYC, Intel Xeon).", "r²SCAN relaxation of the stack in the DFT code, 10 runs (372 atoms): 311 to 715 s each on 16 vCPUs (AMD EPYC, Intel Xeon)."]}